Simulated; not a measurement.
{"formula": "BaCuScS3", "space_group": "Cmcm", "property": "point defect", "of": {"defect": "Sc vacancy"}, "method": {"name": "r²SCAN supercell at one k-point, searched from several starting structures in PBEsol, corrected for its size, and set against HSE06's band edges", "program": "VASP 6.6.1, with our DFT code for the band edges and the permittivity, and pydefect 0.10.1 for the correction", "known_error": "This sort of defect wasn't checked systematically, but donors' levels deeper than 0.1 eV were 0.4 eV from measured ones on average, and anion vacancies' 0.6 eV; formation energies were 0.5 eV off for Schottky and Frenkel pairs, nearly all in halides, and a like calculation of neutral oxygen vacancies was 0.8 eV off."}, "notes": ["Charges from +1 to −3 were calculated, in a supercell of 60 atoms whose images lie 9.8 Å apart. There, at one mean-value k-point, away from Γ, VASP relaxed 25 defect structures with PBEsol, and then, with r²SCAN, the best at each charge that the defect held. A relaxation stops, often at its first step in the second functional, once it is predicted to gain under 4 meV more in the first or 8 meV in the second, and that gain is counted. One that runs out of steps may have up to 50 meV left. The size correction (after Kumagai and Oba) uses a static permittivity of 13.6 to 19.8 by axis.", "At a charge of −1 or above, the vacancy's holes can bond the anions around it in many ways. So further starting structures brought those anions together, or moved one towards the empty site. The most promising new structures, if any, were also relaxed in r²SCAN, and count where it finds them clearly lower. A still lower one isn't ruled out.", "Only the nearest neighbours are listed, so longer bonds may be left out.", "The remaining notes are on the crystal's structure and ground state.", "r²SCAN puts Cu's and Ag's filled d levels too high, so such a compound's gap is typically 0.6 to 1.1 eV too narrow, and can close."], "caution": "Some of these results are doubtful; see the notes after them.", "values": {"host_band_gap_eV": 1.77, "stable_charges": null, "transition_levels": [{"charges": "-2/-3", "above_valence_band_eV": null, "below_conduction_band_eV": null}], "formation_energy_with_fermi_level_at_valence_band_top_eV": {"+1": 2.3, "0": 2.47, "-2": null, "-3": 3.77}, "formation_energy_with_fermi_level_in_mid_gap_eV": 1.12, "growth_for_these_energies": {"favours_the_defect": "most", "chemical_potentials_from_elements_at_0_K_eV": {"Sc": -5.77}, "in_equilibrium_with": ["solid BaS₂ from the Materials Project", "solid CuS from the Materials Project"]}, "opposite_growth": {"chemical_potentials_from_elements_at_0_K_eV": {"Sc": -3.33}, "in_equilibrium_with": ["elemental Cu", "solid Ba₃Sc₂S₆ from our own calculations", "solid BaSc₂S₄ (structure by analogy)"], "adds_to_formation_energy_eV": 2.45}}, "structure": {"cell": {"a": 3.894, "b": 13.446, "c": 9.804}, "sites": [["Ba", "4c", 0, 0.256, 0.25], ["Cu", "4c", 0, 0.5329, 0.25], ["Sc", "4a", 0, 0, 0], ["S", "4c", 0, 0.9375, 0.25], ["S", "8f", 0, 0.3732, 0.5544]], "relaxed_in": "r²SCAN", "starting_structure": "a calculated one from the Materials Project"}, "ground_state": {"method": "r²SCAN", "program": "our DFT code", "energy_above_hull_meV_per_atom": 0, "magnetic_order": "none"}, "notes_on_the_results": {"notes": ["Aligned by the mean electrostatic potential, HSE06's valence-band top lies 0.56 eV below r²SCAN's, and its conduction-band bottom 0.15 eV above r²SCAN's, whose gap is 1.06 eV with the supercell's settings. Unless it is said below, a deep level stays put while those edges move, so its depth changes by that edge's shift.", "The level (−2/−3) isn't settled: at a charge of −2, the search for a trapped hole found only one that has at most a quarter of its orbital on any one atom, and whose depth this method can't give.", "At a charge of −3, its 6 nearest S (at first 2.59 to 2.64 Å away) move by up to 0.2 Å outwards, and its 4 nearest Cu (at first 3.16 Å away) move by under 0.05 Å on average. At a charge of 0, with one unpaired electron and 52% of the atoms' spin on three Cu and two S, its 6 nearest S (at first 2.59 to 2.64 Å away) move by up to 0.2 Å outwards and 0.5 Å inwards, and its 4 nearest Cu (at first 3.16 Å away) move about 0.05 Å inwards, and two S have formed a bond of 2.14 Å. At a charge of +1, one S atom nearby moves 1.9 Å towards the site, and then has 2 S at 2.11 Å.", "The following capture's numbers are only for information, and aren't settled, since the energy of one of its two charges isn't. At a charge of 0 the defect can capture an electron from the conduction-band bottom, which frees 1.12 eV. The atoms then move, by 2.1 amu^½ Å in mass-weighted distance, and give 0.20 eV to phonons, so the emission peaks at 0.92 eV. Of that relaxation, 0.13 eV is the correction for the cell's size, mostly for the ions' polarisation beyond it. The motion and its forces are only those within the cell. They relax too little within the cell for the phonons' energy to be told from noise, but by a classical estimate the band is 0.24 eV wide at half its height at 300 K. As it came, that energy is 26 meV, for a Huang–Rhys factor of 7.6, which is only for information. The two states' parabolas cross 1.1 eV up, which is the classical barrier to capture without light. Any error in HSE06's gap passes into these energies. This capture is at the level (0/−1), 0.65 eV above the valence-band top and 1.12 eV below the conduction-band bottom. That isn't among the levels above, since the state at a charge of −1 misses being stable by 0.21 eV where it comes nearest. In that state, its 6 nearest S (at first 2.59 to 2.64 Å away) move by up to 0.2 Å outwards and 0.5 Å inwards, and its 4 nearest Cu (at first 3.16 Å away) move by under 0.05 Å on average, and two S have formed a bond of 2.14 Å.", "These further numbers aren't settled. A state at a charge of −2 isn't counted, since a carrier might trap itself more deeply. If it is counted, then by r²SCAN's own states, at +1, 0, −1, −2 and −3, (0/−2) lies 0.17 eV above the valence-band top, and (−2/−3) lies 0.81 eV below the conduction-band bottom. The formation energy in mid-gap is then 1.04 eV, under the conditions of growth that favour the defect most. At a charge of −2 the search for a trapped hole found one that is bound by 0.70 eV, but only 13% of it lies on its leading atom. The distortion that traps the hole costs 0.22 eV, so that its light would peak at 0.85 eV.", "The closed shell at a charge of −1 came out unstable beside a stable open one, from whose structure it wasn't started. So a lower form or spin of it may have been missed, and its energy and levels aren't settled. A separate search, for the crystal's doping limits, found this defect lower, with a formation energy at the valence-band top of 2.83 eV at a charge of −2. So which charges are stable isn't settled, nor is any level or energy that this undercuts. Whether a charge more positive than −2 is stable isn't known, since that turns on an energy that this method can't give.", "These numbers aren't settled, and are only for information. The charges that came out stable are +1, 0 and −3. With the Fermi level at the valence-band top, the formation energy came out at 3.11 eV at a charge of −1 and 3.52 eV or less at −2. A bound isn't a run's energy, but that of the next charge with a weakly bound carrier added. Counted from the valence-band top, the runs put the level (+1/0) at 0.17 eV and the level (0/−3) at 0.43 eV.", "With the Fermi level less than 0.51 eV below the conduction-band bottom its energy is below zero, so it would form until it had pushed the Fermi level back."]}, "run_times": {"this_property": ["Our DFT code, r²SCAN single point (12 atoms, 48 k-points): 8 s on 4 vCPUs (AMD EPYC).", "Our DFT code, HSE06 single point with band energies (12 atoms, 81 k-points, bands at 1 k-point): 2.0 min on 16 vCPUs (AMD EPYC).", "Our DFT code, r²SCAN single point with band energies (12 atoms, 96 k-points, bands at 4 k-points): 14 s on 4 vCPUs (AMD EPYC).", "Our DFT code, r²SCAN DFPT Γ-point phonons, permittivity and Born charges with their ground state (12 atoms, 96 k-points, further k-points of its own for the field's response): 51 s on 16 vCPUs (AMD EPYC).", "pydefect, finite-size charge corrections, 37 runs: 2 to 7 s each on 4 vCPUs, summing to 1.7 min.", "Its runs, timed or not, include those on the perfect crystal, and any on an element, but not those behind its hull of competing phases."]}}